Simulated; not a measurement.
{"formula": "Sr2Pd4Sb3", "space_group": "Cmce", "property": "plasma frequency and Fermi velocity", "method": {"name": "r²SCAN", "program": "The DFT code and BoltzTraP2 26.3.1", "known_error": "In our tests on 28 metals, its plasma frequencies missed the measured ones by 13% in the median and were mostly too high, most of all in the magnets Fe and FeSn, at 1.7 and 2.6 times the measured."}, "notes": ["BoltzTraP2 interpolated the bands from 4587 irreducible k-points. The sums over the Fermi surface are at 300 K, without spin–orbit coupling. The plasma frequency is Drude's, unscreened. All electrons are taken to have one mean free path λ, which isn't calculated. Correlations that make electrons heavier are left out."], "values": {"plasma_frequency_eV": 3.14, "rms_fermi_velocity_1e5_m_per_s": 4.82, "resistivity_times_mean_free_path_1e-16_ohm_m2": 26.9, "lowest_plasma_frequency_eV": 3.07, "highest_plasma_frequency_eV": 3.27, "resistivity_times_mean_free_path_along_best_axis_1e-16_ohm_m2": 25.2, "resistivity_times_mean_free_path_along_worst_axis_1e-16_ohm_m2": 30.4}, "structure": {"cell": {"a": 6.422, "b": 16.404, "c": 7.554}, "sites": [["Sr", "8f", 0, 0.1025, 0.4124], ["Pd", "8e", 0.25, 0.4281, 0.25], ["Pd", "8f", 0, 0.1721, 0.0062], ["Sb", "4a", 0, 0, 0], ["Sb", "8e", 0.25, 0.2603, 0.25]], "relaxed_in": "r²SCAN", "starting_structure": "a calculated one from the Alexandria database"}, "ground_state": {"method": "r²SCAN", "program": "dft", "energy_above_hull_meV_per_atom": 79, "magnetic_order": "none"}, "notes_on_the_results": {"notes": ["The plasma frequency is 3.27 eV along a, 3.07 along c and 3.07 along b, with a root mean square of 3.14. On their own k-mesh, these sums have 0.36 states per eV and atom at the Fermi level.", "The resistivity times λ is 25.2 × 10⁻¹⁶ Ω m² along c, 25.6 along a and 30.4 along b, with a harmonic mean of 26.9."]}, "run_times": {"this_property": ["r²SCAN single point with band energies, 17 runs (18 atoms, 120 k-points): from 31 s (bands at 42 k-points) to 2.3 min (bands at 788 k-points) on 16 vCPUs (Intel Xeon), summing to 25 min.", "BoltzTraP2, band interpolation and Boltzmann transport, 5 runs (18 atoms, 6 bands): from 3 s (42 irreducible k-points) to 21 s (1,575 irreducible k-points) on 4 vCPUs (AMD EPYC), summing to 39 s.", "BoltzTraP2, band interpolation and Boltzmann transport (18 atoms, 6 bands, 4,587 irreducible k-points): 67 s on 32 vCPUs (AMD EPYC).", "Together these used 7.2 vCPU-hours."]}}